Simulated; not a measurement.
{"formula": "Sc12In3Al", "space_group": "P4/mmm", "property": "Bader charges", "method": {"name": "r²SCAN, with Bader's analysis of the density", "program": "our DFT code", "known_error": "In our tests on over 100 crystals, our DFT code's and VASP's mean charges of an element differed by 0.01 e in the median, and by about 0.3 e at most, in perchlorates, where our DFT code's match a calculation with all the electrons."}, "notes": ["A Bader charge is not an oxidation state: in a salt it's usually smaller, and in an alloy it also counts how the atoms share the space.", "Our own script averages the atoms' charges, and gives any maximum of the density on a bond between two like atoms of a non-metal or metalloid to those atoms.", "Electrons between the atoms, as in an electride, count as an atom's unless the density has a maximum there.", "The remaining notes are on the crystal's structure and ground state.", "r²SCAN can give a metal moments that are too large, or that the real one lacks, and can choose the wrong order."], "caution": "Some of these results are doubtful; see the notes after them.", "values": {"mean_charges_e": {"Sc": null, "In": -2.42, "Al": -2.4}, "mean_basin_volumes_Å3": {"Sc": 16.5, "In": 40.2, "Al": 37.6}, "electrons_outside_the_atoms_per_formula_unit": null}, "structure": {"cell": {"a": 4.505, "c": 18.014}, "sites": [["Sc", "1a", 0, 0, 0], ["Sc", "1b", 0, 0, 0.5], ["Sc", "2g", 0, 0, 0.2516], ["Sc", "4i", 0, 0.5, 0.126], ["Sc", "4i", 0, 0.5, 0.3785], ["In", "1c", 0.5, 0.5, 0], ["In", "2h", 0.5, 0.5, 0.2518], ["Al", "1d", 0.5, 0.5, 0.5]], "relaxed_in": "r²SCAN", "starting_structure": "a calculated one from the Alexandria database"}, "ground_state": {"method": "r²SCAN", "program": "our DFT code", "energy_above_hull_meV_per_atom": 23, "magnetic_order": "ferromagnetic"}, "notes_on_the_results": {"notes": ["The density has maxima away from the nuclei, whose 1.33 electrons per formula unit belong to no atom.", "Some are so faint that a small change of the density could remove them. Sc has +0.92 e with them and about +0.81 without, so its charge is not settled.", "The basins leave out 3% of the cell, where the density is under 0.001 electrons per bohr³ or belongs to no atom."]}, "run_times": {"this_property": ["Our DFT code, r²SCAN single point with Bader charges (16 atoms, 576 k-points, spin-polarised): 71 s on 16 vCPUs (AMD EPYC)."]}}